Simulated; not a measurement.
{"fragment": "CH4", "formula": "CH4", "face": "NbSi₂(10-12)", "about": "Part of a network of reactions for the thermal atomic layer deposition of NbSi2 on itself. The slab was cut from the crystal at rev-vdW-DF2's lattice (a = 4.810, c = 6.607 Å), and is 7.6 Å thick, with its lowest 52% of atoms held and Si outermost. In rev-vdW-DF2 it had the lowest surface energy, by only 1 to 3%, of 24 endings of 6 low-index faces that aren't polar, each in its smallest cell, at chemical potentials midway between those of the film's equilibria with its two neighbouring solids. In rev-vdW-DF2's tests of this slab with Cl, CO and an adatom, a finer k-mesh than the energies' moved an energy of adsorption by up to 0.006 eV (0.5%), a wider cell (where the site was the same) by 0.01 eV (1.0%), and more held layers by 0.03 eV (2.5%), where the percentages are of those energies' mean size.", "method": "Plane-wave PAW DFT. rev-vdW-DF2 made the structures and vibrations, from starts that learned potentials proposed, and r²SCAN+rVV10, optB88-vdW and RPBE are single points on those structures. optB88-vdW is close kin to rev-vdW-DF2, so their agreement shows little, and RPBE has no dispersion, so it binds large fragments too weakly. A star marks what is adsorbed. Each fragment is alone in its cell on a clean face, where a film that grows is crowded and rough. Energies are electronic, with no zero-point energy unless they say so. The slab is Nb27Si60, with its lowest 45 atoms held, in a cell of 1.53 nm² by 25 Å, with a dipole correction. Its k-mesh is 2×2 shifted for structures and 3×3 shifted for energies, which are extrapolated from a Gaussian smearing of 0.2 eV. Each energy had a search for lower electronic states. rev-vdW-DF2's also tested for a magnet, and the other methods have spin only where it found one. Free molecules and solids were relaxed in rev-vdW-DF2 too, in cells and meshes of their own, and each method has one cutoff for them and the slab. Atoms count as bonded within 1.22 times the sum of their covalent radii plus 0.1 Å, and hollows of different stacking aren't told apart. Wavenumbers are with the slab held still, so by the reduced mass the stretch of a bond to one of its atoms is too low, by up to about half where that atom is much the lighter.", "search": "The learned potential PET-MAD relaxed 32 starts, which were made by docking it at random sites. It then tried 16 changes to the lowest. Another learned potential relaxed 96 more starts. DFT relaxed 5 of the proposed structures.", "known_errors": ["Against 9 binding energies of H, O and small molecules on Ru, Rh and Ir, derived from measurements, the mean absolute error was 0.33 eV (29% of the mean size) in rev-vdW-DF2, 0.49 (43%) in r²SCAN+rVV10, 0.33 (29%) in optB88-vdW and 0.29 (25%) in RPBE. In rev-vdW-DF2, all of them were too strong. RPBE's error is mostly that of NH₃ and two alkanes, which it binds too weakly or not at all. In rev-vdW-DF2, 7 differences between them of over 0.2 eV (0.61 on average) were 25% off, and 100% had the right sign. So rev-vdW-DF2 missed our pass mark (0.2 eV and 25%, with differences under 50% off and 85% right in sign). Trends between faces are barely tested. No measured case had a halogen, a precursor or a large ligand, or was on Mo or a compound.", "A random 75 early fragments were searched again, about three times as hard and from another seed. In rev-vdW-DF2 that found a state over 0.1 eV lower (3% of a mean formation energy) in 6 of them, by at most 0.8 eV. The larger ones among them had had about 50 to 65 starts on PET-MAD, where later ones have 112."], "adsorption_energy_eV": {"reaction": "CH4(g) → CH4*", "rev-vdW-DF2": -0.14, "r²SCAN+rVV10": -0.14, "optB88-vdW": -0.18, "RPBE": 0.06, "range": "0.24 eV, 185% of their mean size (0.04 eV without RPBE)", "signs": "differ, but only by RPBE's"}, "desorption": {"about": "Whole, by detailed balance with an ideal gas, assuming that every collision sticks with no barrier, on 15 sites a nm². It may react sooner. The adsorbate's atoms vibrate harmonically on a rigid slab, with imaginary modes and those under 50 cm⁻¹ raised to that, which understates the entropy of what is loosely bound.", "°C": [200, 300, 400], "rev-vdW-DF2_zero_point_change_on_adsorbing_eV": 0.02, "free_energy_of_adsorption_at_10_Pa_eV": {"rev-vdW-DF2": [0.67, 0.82, 0.97], "r²SCAN+rVV10": [0.67, 0.82, 0.97], "optB88-vdW": [0.63, 0.78, 0.93]}, "log10_rate_constant_per_s": {"rev-vdW-DF2": [11.4, 11.5, 11.5], "r²SCAN+rVV10": [11.4, 11.5, 11.5], "optB88-vdW": [11.0, 11.1, 11.2], "range": [0.4, 0.4, 0.3]}, "unbound_at_this_structure_or_too_weakly_bound_for_a_rate_in": ["RPBE"]}, "in_rev-vdW-DF2": {"bonded": "no bond to the slab", "bonds_to_the_slab_Å": "none, and the nearest contact is 3.51 Å", "own_bonds_Å": {"C1–H2": 1.1, "C1–H3": 1.1, "C1–H4": 1.1, "C1–H5": 1.1}, "bader_charge_e": -0.02, "bader_charges_e": {"C1": -0.01, "H2": 0.0, "H3": -0.0, "H4": -0.01, "H5": -0.01}, "work_function_eV": {"clean": 4.98, "with_it": 4.96}, "largest_move_of_a_slab_atom_Å": 0.01, "wavenumbers_cm-1": "10i 18 60 70 90 97 1283 1287 1290 1502 1504 2942 3042 3046 3056", "structure_Å": "C1 0.00 0.00 2.97; H2 0.11 -0.21 4.04; H3 -0.11 -0.94 2.42; H4 -0.88 0.63 2.80; H5 0.90 0.52 2.61"}, "run_times": ["a search for a fragment's poses with the learned potential PET-MAD (92 atoms): 174 s on 16 vCPUs (Intel Xeon).", "relaxations with a learned potential, and not DFT (92 atoms): 14 s on one shared H100.", "rev-vdW-DF2 relaxation of a slab, 6 runs (87 to 92 atoms): 33 to 714 s each on 16 vCPUs (AMD EPYC, Intel Xeon).", "rev-vdW-DF2 single point on a slab, with a search for lower electronic states, 3 runs (87 to 92 atoms): 16 to 308 s each on 16 vCPUs (AMD EPYC, Intel Xeon).", "r²SCAN+rVV10 single point on a slab, with a search for lower electronic states, 2 runs (87 to 92 atoms): 89 to 132 s each on 16 vCPUs (AMD EPYC).", "optB88-vdW single point on a slab, with a search for lower electronic states, 2 runs (87 to 92 atoms): 42 to 48 s each on 16 vCPUs (AMD EPYC).", "RPBE single point on a slab, with a search for lower electronic states, 2 runs (87 to 92 atoms): 24 to 77 s each on 16 vCPUs (AMD EPYC, Intel Xeon).", "rev-vdW-DF2 force constants of an adsorbate by finite differences in the DFT code (92 atoms): 439 s on 16 vCPUs (AMD EPYC)."]}